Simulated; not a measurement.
{"formula": "LaY3Mg4", "space_group": "P4/mmm", "property": "electric field gradients and quadrupole couplings", "method": {"name": "r²SCAN", "program": "dft", "known_error": "These runs use the DFT code's usual PAW data, as the ground state did."}, "notes": ["The gradients are for atoms at rest. Vzz is the tensor's principal value of largest size. A coupling is the size of eQVzz/h, for the isotope's tabulated quadrupole moment Q (Stone, IAEA, INDC(NDS)-0833, 2021). A site's number counts its element's sites in the structure's order."], "caution": "Some of these results are doubtful; see the notes after them.", "structure": {"cell": {"a": 5.435, "c": 7.75}, "sites": [["La", "1a", 0, 0, 0], ["Y", "1b", 0, 0, 0.5], ["Y", "1c", 0.5, 0.5, 0], ["Y", "1d", 0.5, 0.5, 0.5], ["Mg", "4i", 0, 0.5, 0.2584]], "relaxed_in": "r²SCAN", "starting_structure": "a calculated one from the Alexandria database"}, "values": {"sites": {"La": {"Vzz_1e21_V_per_m2": -1.19, "asymmetry": 0.0, "Vzz_axis": "along c", "isotope": "139La", "quadrupole_coupling_size_MHz": 5.91, "highest_NQR_line_MHz": 1.27}, "Y1": {"Vzz_1e21_V_per_m2": 0.99, "asymmetry": 0.0}, "Y2": {"Vzz_1e21_V_per_m2": -0.99, "asymmetry": 0.55}, "Y3": {"Vzz_1e21_V_per_m2": 0.73, "asymmetry": 0.59}, "Mg": {"Vzz_1e21_V_per_m2": 0.38, "asymmetry": 0.86, "isotope": "25Mg", "quadrupole_coupling_size_MHz": 1.83, "highest_NQR_line_MHz": 0.496}}}, "ground_state": {"method": "r²SCAN", "program": "dft", "energy_above_hull_meV_per_atom": 6, "magnetic_order": "ferrimagnetic"}, "notes_on_the_results": {"notes": ["At La, a coarser mesh of k-points changes the gradient by 8%.", "At Y1, Y2, Y3 and Mg, a coarser mesh of k-points may change the gradient by up to a quarter, or by 0.04 × 10²¹ V/m² where it is small.", "The gradients are those of the magnetic state, whose order, uneven filling of the orbitals or slight distortion can give a site a gradient or an asymmetry that the structure's symmetry forbids. Where it makes a site's atoms differ, the largest is given. Vzz runs from −1.19 to −0.40 at La and from +0.89 to +0.99 at Y1. An NQR line leaves out the hyperfine field of that order, which would split it.", "Where the asymmetry is near 1, Vzz's sign and axis say little.", "The remaining notes are on the crystal's structure and ground state.", "Only some starts reach its moments, and DFT often gives such a metal moments that the real one lacks, so this one's may not be real."]}, "run_times": {"this_property": ["r²SCAN single point with electric field gradients (16 atoms, 392 k-points, spin-polarised): 5.0 min on 4 vCPUs (Intel Xeon).", "r²SCAN single point with electric field gradients on a coarser k-mesh as a check (16 atoms, 200 k-points, spin-polarised): 4.9 min on 4 vCPUs (Intel Xeon).", "Together these used 40 vCPU-minutes."]}}